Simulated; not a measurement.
{"material": "HfSSe on PtTeSe", "family": "stacked monolayers of transition-metal dichalcogenides", "design": {"first": "PtTeSe", "second": "HfSSe"}, "what": "The band offsets of one monolayer on another. The barrier for an electron is the second sheet's conduction edge less the first's, and for a hole the first's valence edge less the second's. Where a sheet's two faces are of different elements, the one named last faces the other sheet. A polar sheet's free structure may be given either way up. No sheet's stability was tested. Structures are Cartesian, in Å.", "method": "Each free sheet is relaxed in r²SCAN+rVV10 within its structure type, after a rough relaxation in PBEsol. Its band edges against the vacuum are HSE06's, with r²SCAN's shift by spin–orbit coupling. A slightly strained common cell, relaxed in r²SCAN+rVV10, adds the dipole that joining makes. It stands for a twisted or incommensurate stack, on which the spacing and binding depend. The sheets' mixing of states and screening of each other are left out, as are excitons, and an alloy is one ordered cell. All is in VASP, without spin polarisation.", "check_against_measurements": {"summary": "Five measured barriers for electrons, all between dichalcogenides of Mo, W or Pt, were missed by 0.07 eV on average, and the difference between two that share a sheet by 0.13 eV, against 0.29 for predicting no change. Three are differences of excitons' energies that neglect their binding, so are probably too small (Baranowski 2017, Catanzaro 2023, Zhao 2024), one is converted from a valence offset (Li 2021, with Goryca 2019's gaps), and the only one from tunnelling spectra was missed by 0.26 eV (Zhang 2025). No polar sheet, no sheet of Zr, Hf or Pd, and no gap or binding energy was checked.", "properties": {"barrier for electrons": {"bar": "missed, with only five measured junctions and four independent changes, where it asks for six of each (their error in a change was 0.13 eV, against 0.29 for predicting none)", "least_change_taken_as_resolved": "0.3 eV"}}, "failed": {"barrier for holes": "an error in a change of 1.12 eV, against a bar of 0.35 and 1.07 for predicting no change, mostly through three doubtful measurements among nine"}}, "caution": "Some of these results are doubtful; see the notes after them.", "first": {"name": "PtTeSe", "formula": "PtTeSe", "structure_type": "octahedra, like CdI₂", "edges_against_the_facing_vacuum_eV": {"r2SCAN": {"valence": -5.848, "conduction": -4.722}, "HSE06": {"valence": -5.997, "conduction": -4.565}, "HSE06_with_spin_orbit_shift": {"valence": -5.727, "conduction": -4.596}}, "edges_in_this_cell's_zone": ["Γ", "0.82 Å⁻¹ from Γ"], "gap_eV": 1.131, "least_direct_gap_eV": 1.656, "vacuum_rise_from_far_to_facing_side_eV": 0.883, "before_relaxing": {"symbols": ["Se", "Pt", "Te"], "cell": [[3.6608, 0.0, 0.0], [-1.8304, 3.170346, 0.0], [0.0, 0.0, 17.188142]], "positions": [[-0.0, 2.113564, 7.0], [0.0, 0.0, 8.444454], [1.8304, 1.056782, 10.188142]]}, "relaxed": {"symbols": ["Se", "Pt", "Te"], "cell": [[3.832608, 0.0, 0.0], [-1.916304, 3.319136, 0.0], [0.0, 0.0, 16.727501]], "positions": [[-0.0, 2.212757, 7.0], [-0.0, 0.0, 8.309944], [1.916304, 1.106379, 9.727501]]}}, "second": {"name": "HfSSe", "formula": "HfSeS", "structure_type": "octahedra, like CdI₂", "edges_against_the_facing_vacuum_eV": {"r2SCAN": {"valence": -6.143, "conduction": -4.984}, "HSE06": {"valence": -6.394, "conduction": -4.838}, "HSE06_with_spin_orbit_shift": {"valence": -6.246, "conduction": -4.835}}, "edges_in_this_cell's_zone": ["Γ", "M"], "gap_eV": 1.411, "least_direct_gap_eV": 2.289, "vacuum_rise_from_far_to_facing_side_eV": 0.069, "before_relaxing": {"symbols": ["S", "Hf", "Se"], "cell": [[3.6465, 0.0, 0.0], [-1.82325, 3.157962, 0.0], [0.0, 0.0, 17.129279]], "positions": [[-0.0, 2.105308, 7.0], [0.0, 0.0, 8.438812], [1.82325, 1.052654, 10.129279]]}, "relaxed": {"symbols": ["S", "Hf", "Se"], "cell": [[3.689182, 0.0, 0.0], [-1.844591, 3.194925, 0.0], [0.0, 0.0, 16.992775]], "positions": [[-0.0, 2.12995, 7.0], [-0.0, 0.0, 8.385896], [1.844591, 1.064975, 9.992775]]}}, "alignment": "type II, with electrons in HfSSe and holes in PtTeSe, 0.87 eV apart", "barriers_from_first_into_second_eV": {"electron": -0.265, "hole": 0.545}, "stack": {"principal_strains": [[0.0009, 0.0009], [-0.0009, -0.0009]], "spacing_A": 3.387, "rigid_binding_meV_per_A2": 14.66, "rise_of_second_sheet_by_the_dipole_eV": -0.025, "before_relaxing": {"symbols": ["Se", "Pt", "Te", "Se", "Pt", "Te", "Se", "Pt", "Te", "Se", "Pt", "Te", "Se", "Pt", "Te", "Se", "Pt", "Te", "Se", "Pt", "Te", "Se", "Pt", "Te", "Se", "Pt", "Te", "Se", "Pt", "Te", "Se", "Pt", "Te", "Se", "Pt", "Te", "S", "Hf", "Se", "S", "Hf", "Se", "S", "Hf", "Se", "S", "Hf", "Se", "S", "Hf", "Se", "S", "Hf", "Se", "S", "Hf", "Se", "S", "Hf", "Se", "S", "Hf", "Se", "S", "Hf", "Se", "S", "Hf", "Se", "S", "Hf", "Se", "S", "Hf", "Se"], "cell": [[13.289045, 0.0, 0.0], [6.644522, 11.50865, 0.0], [0.0, 0.0, 22.996276]], "positions": [[5.537102, 5.754325, 9.727501], [3.322261, 5.754325, 8.417557], [4.429682, 3.836217, 7.0], [8.859363, 7.672433, 9.727501], [6.644522, 7.672433, 8.417557], [7.751943, 5.754325, 7.0], [12.181624, 9.590542, 9.727501], [9.966784, 9.590542, 8.417557], [11.074205, 7.672433, 7.0], [2.214841, 0.0, 9.727501], [0.0, 0.0, 8.417557], [7.751943, 9.590542, 7.0], [5.537102, 1.918108, 9.727501], [3.322261, 1.918108, 8.417557], [4.429682, -0.0, 7.0], [8.859363, 3.836217, 9.727501], [6.644523, 3.836217, 8.417557], [7.751943, 1.918108, 7.0], [12.181624, 5.754325, 9.727501], [9.966784, 5.754325, 8.417557], [11.074205, 3.836217, 7.0], [15.503886, 7.672433, 9.727501], [13.289045, 7.672433, 8.417557], [14.396466, 5.754325, 7.0], [5.537102, 9.590542, 9.727501], [16.611306, 9.590542, 8.417557], [4.429682, 7.672433, 7.0], [8.859363, 0.0, 9.727501], [6.644523, 0.0, 8.417557], [14.396466, 9.590542, 7.0], [12.181624, 1.918108, 9.727501], [9.966784, 1.918108, 8.417557], [11.074205, -0.0, 7.0], [2.21484, 3.836217, 9.727501], [13.289045, 3.836217, 8.417557], [1.107421, 1.918108, 7.0], [17.176865, 6.957153, 15.996276], [17.687982, 9.022808, 14.61038], [15.643514, 8.432621, 13.003501], [13.599045, 7.842433, 15.996276], [14.110162, 9.908089, 14.61038], [12.065694, 9.317901, 13.003501], [14.621279, 4.30131, 15.996276], [15.132396, 6.366965, 14.61038], [13.087928, 5.776778, 13.003501], [10.021225, 8.727714, 15.996276], [10.532342, 10.793369, 14.61038], [8.487874, 10.203182, 13.003501], [11.04346, 5.186591, 15.996276], [11.554577, 7.252246, 14.61038], [9.510108, 6.662059, 13.003501], [12.065694, 1.645468, 15.996276], [12.576811, 3.711123, 14.61038], [10.532342, 3.120936, 13.003501], [7.46564, 6.071872, 15.996276], [7.976757, 8.137527, 14.61038], [5.932288, 7.54734, 13.003501], [8.487874, 2.530749, 15.996276], [8.998991, 4.596404, 14.61038], [6.954523, 4.006217, 13.003501], [16.154631, 10.498276, 15.996276], [10.021225, 1.055281, 14.61038], [7.976757, 0.465094, 13.003501], [4.910054, 3.41603, 15.996276], [5.421171, 5.481685, 14.61038], [3.376703, 4.891497, 13.003501], [12.576811, 11.383556, 15.996276], [6.443405, 1.940562, 14.61038], [4.398937, 1.350374, 13.003501], [2.354468, 0.760187, 15.996276], [2.865586, 2.825842, 14.61038], [14.110162, 2.235655, 13.003501], [6.443405, 9.612995, 15.996276], [0.31, 0.17, 14.61038], [18.199099, 11.088463, 13.003501]]}, "relaxed": {"symbols": ["Se", "Pt", "Te", "Se", "Pt", "Te", "Se", "Pt", "Te", "Se", "Pt", "Te", "Se", "Pt", "Te", "Se", "Pt", "Te", "Se", "Pt", "Te", "Se", "Pt", "Te", "Se", "Pt", "Te", "Se", "Pt", "Te", "Se", "Pt", "Te", "Se", "Pt", "Te", "S", "Hf", "Se", "S", "Hf", "Se", "S", "Hf", "Se", "S", "Hf", "Se", "S", "Hf", "Se", "S", "Hf", "Se", "S", "Hf", "Se", "S", "Hf", "Se", "S", "Hf", "Se", "S", "Hf", "Se", "S", "Hf", "Se", "S", "Hf", "Se", "S", "Hf", "Se"], "cell": [[13.289045, 0.0, 0.0], [6.644522, 11.50865, 0.0], [0.0, 0.0, 23.111667]], "positions": [[5.537512, 5.752246, 9.73098], [3.322842, 5.752137, 8.417551], [4.431293, 3.835426, 7.000728], [8.855221, 7.676901, 9.725241], [6.643406, 7.672559, 8.419884], [7.750011, 5.75462, 7.0], [12.182703, 9.594143, 9.713221], [9.9649, 9.591862, 8.418194], [11.07264, 7.672932, 7.002567], [2.216903, 0.006278, 9.728563], [-0.000382, 0.000535, 8.421452], [7.750648, 9.589999, 7.003369], [5.542498, 1.922671, 9.72623], [3.322441, 1.918615, 8.42081], [4.429552, 0.001448, 7.003044], [8.857327, 3.836774, 9.730539], [6.645217, 3.836963, 8.419248], [7.753373, 1.920672, 7.001613], [12.173329, 5.753459, 9.721094], [9.965046, 5.754291, 8.417663], [11.073636, 3.836119, 7.003569], [15.503681, 7.665093, 9.718695], [13.288717, 7.671126, 8.416109], [14.396445, 5.752482, 7.003039], [5.539795, 9.586906, 9.730427], [16.612799, 9.589943, 8.418971], [4.43046, 7.671012, 7.001377], [8.865941, -0.003371, 9.722848], [6.646115, 0.001852, 8.416042], [14.39773, 9.590051, 7.002977], [12.180319, 1.917087, 9.733135], [9.968123, 1.918805, 8.421438], [11.074247, 5.8e-05, 7.004664], [15.501882, 3.835183, 9.729987], [13.288791, 3.83475, 8.421681], [1.108026, 1.918425, 7.004979], [17.179222, 6.958084, 16.10945], [17.688788, 9.022701, 14.719576], [15.644601, 8.439244, 13.122192], [13.601012, 7.841356, 16.111667], [14.110781, 9.908116, 14.723136], [12.064416, 9.31465, 13.128914], [14.62313, 4.301663, 16.110082], [15.132536, 6.366573, 14.72167], [13.094121, 5.776484, 13.118991], [10.018883, 8.725787, 16.110815], [10.531998, 10.794091, 14.721275], [8.48588, 10.198656, 13.111182], [11.044439, 5.183754, 16.109185], [11.554156, 7.251683, 14.722454], [9.513577, 6.65634, 13.114246], [12.065578, 1.645736, 16.107944], [12.576665, 3.710713, 14.718252], [10.534203, 3.121023, 13.107651], [7.463952, 6.071788, 16.108923], [7.976779, 8.137717, 14.720087], [5.93406, 7.548112, 13.107406], [8.488376, 2.532332, 16.107367], [8.998922, 4.59618, 14.719773], [6.953371, 4.005343, 13.10691], [16.156568, 10.499259, 16.111037], [10.021793, 1.054521, 14.718752], [7.97107, 0.467963, 13.11785], [4.908155, 3.416396, 16.108558], [5.421035, 5.481768, 14.720014], [3.377848, 4.894303, 13.109184], [12.575651, 11.38489, 16.110537], [6.443335, 1.941124, 14.720924], [4.394136, 1.347855, 13.113678], [2.352903, 0.76068, 16.108919], [2.864721, 2.826327, 14.718748], [14.110711, 2.235148, 13.105469], [6.44259, 9.612976, 16.108279], [0.310015, 0.17041, 14.716974], [18.197181, 11.092307, 13.107477]]}}, "notes_on_the_results": {"warnings": ["One barrier is too near zero for this method to settle the type of alignment."]}, "run_times": ["r²SCAN+rVV10 relaxation of a free sheet in VASP, on 8×8 k-points (3 atoms): 278 s on 16 vCPUs (AMD EPYC).", "r²SCAN and HSE06 bands of a free sheet in VASP, on 12×12 k-points, 2 runs (3 atoms): 87 to 145 s each on 16 vCPUs (Intel Xeon).", "r²SCAN bands of a free sheet with spin–orbit coupling in VASP, on 24×24 k-points, 2 runs (3 atoms): 318 to 518 s each on 16 vCPUs (AMD EPYC, Intel Xeon).", "r²SCAN+rVV10 relaxation of a free sheet in VASP, on 9×9 k-points (3 atoms): 1,118 s on 16 vCPUs (AMD EPYC).", "r²SCAN+rVV10 search for the stack's spacing in VASP, on 2×2 k-points (75 atoms): 1,134 s on 60 vCPUs (Intel Xeon).", "r²SCAN+rVV10 relaxation of the stack in VASP, on 2×2 k-points (75 atoms): 751 s on 60 vCPUs (Intel Xeon).", "r²SCAN+rVV10 energy and dipole of the stack in VASP, on 2×2 k-points (75 atoms): 1,116 s on 60 vCPUs (AMD EPYC).", "r²SCAN+rVV10 energy and dipole of the stack's lower sheet in VASP, on 2×2 k-points (36 atoms): 748 s on 60 vCPUs (AMD EPYC).", "r²SCAN+rVV10 energy and dipole of the stack's upper sheet in VASP, on 2×2 k-points (39 atoms): 310 s on 60 vCPUs (Intel Xeon)."]}